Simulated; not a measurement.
{"formula": "YSc3O6", "space_group": "Ia-3", "property": "point defect", "of": {"defect": "Zr on Sc's site"}, "method": {"name": "r²SCAN supercell at one k-point, searched from several starting structures in PBEsol, corrected for its size, and set against HSE06's band edges, with the energies of the states that are stable or nearly so from a larger supercell of 160 atoms", "program": "VASP 6.6.1, with our DFT code for the band edges and the permittivity, and pydefect 0.10.1 for the correction", "known_error": "Twenty donors' levels were 0.15 eV from measured ones on average, but the seven deeper than 0.1 eV were 0.4 off and the worst 1.4; formation energies were 0.5 eV off for Schottky and Frenkel pairs, nearly all in halides, and a like calculation of neutral oxygen vacancies was 0.8 eV off; those tests had no larger supercell."}, "notes": ["Where Zr has a partly filled d or f shell, its levels are less sure, since r²SCAN misplaces such a shell.", "The remaining notes are on the crystal's structure and ground state.", "The gap in r²SCAN is typically 20 to 30% too narrow, by our tests."], "caution": "Some of these results are doubtful; see the notes after them.", "structure": {"cell": {"a": 10.032}, "sites": [["Y", "8a", 0, 0, 0], ["Sc", "24d", 0.2804, 0, 0.25], ["O", "48e", 0.1022, 0.1484, 0.6318]], "relaxed_in": "r²SCAN", "starting_structure": "an ordered model of a disordered alloy, made by putting other elements into a structure from the Materials Project or the Crystallography Open Database and relaxing it with the learned potential PET-OMat"}, "values": {"host_band_gap_eV": 5.41, "stable_charges": [1, -1], "further_charges_may_be_stable": true, "transition_levels": [{"charges": "+1/-1", "above_valence_band_eV": 4.98, "below_conduction_band_eV": 0.43}], "formation_energy_with_fermi_level_at_valence_band_top_eV": {"+1": -4.23, "-1": 5.73}, "formation_energy_with_fermi_level_in_mid_gap_eV": -1.53, "growth_for_these_energies": {"favours_the_defect": "most", "chemical_potentials_from_elements_at_0_K_eV": {"Zr": -0.2, "Sc": -1.23}, "in_equilibrium_with": ["the phases into which the crystal would decompose, in its place", "solid Sc₂O₃ from the Materials Project", "solid Y₃ScO₆ (structure by analogy)", "solid ZrO (structure by analogy)", "solid Y₄Zr₃O₁₂ from the Materials Project"]}}, "ground_state": {"method": "r²SCAN", "program": "our DFT code", "energy_above_hull_meV_per_atom": 33, "magnetic_order": "none"}, "notes_on_the_results": {"notes": ["Charges from +1 to −1 were calculated, in a supercell of 80 atoms whose images lie 10.0 Å apart. There, at one mean-value k-point, away from Γ, VASP relaxed 14 defect structures with PBEsol, and then, with r²SCAN, the best at each charge that the defect held. A relaxation stops, often at its first step in the second functional, once it is predicted to gain under 4 meV more in the first or 8 meV in the second, and that gain is counted. One that runs out of steps may have up to 50 meV left. The size correction (after Kumagai and Oba) uses a static permittivity of 17.1.", "Aligned by the mean electrostatic potential, HSE06's valence-band top lies 0.69 eV below r²SCAN's, and its conduction-band bottom 0.54 eV above r²SCAN's, whose gap is 4.19 eV with the supercell's settings. Unless it is said below, a deep level stays put while those edges move, so its depth changes by that edge's shift.", "With r²SCAN, VASP also relaxed the states that are stable or nearly so in a larger supercell, of 160 atoms whose images lie 14.2 Å apart, and corrected them likewise. That changed their energies by +0.02 eV at +1, −0.01 eV at 0 with the electron trapped and −0.02 eV at −1. The results include those changes, while the structures, the relaxation that follows a capture and any other state's energy are the first cell's. Counting from the valence-band top, the first cell alone gave (+1/−1) at 5.00 eV.", "The level (+1/−1) takes more than one electron at once, but there the charge 0 lies 0.07 eV higher with its electron self-trapped (and its self-interaction taken out), so near that a negative U isn't shown.", "At a charge of +1, it has 6 O at 2.07 to 2.20 Å, where Sc had 6 O at 2.08 to 2.24 Å. At a charge of −1, it has 6 O at 2.07 to 2.36 Å, where Sc had 6 O at 2.08 to 2.24 Å, and lies 0.3 Å off the site.", "These energies put the crystal 33 meV per atom above its competing phases of other formulas, so it is taken as level with them, which narrows the chemical potentials' range or fixes them.", "The following capture's numbers are only for information, and aren't settled, since one of its two states is never stable. At a charge of 0 the defect can capture a hole from the valence-band top, which frees 5.05 eV. The atoms then move, by 0.8 amu^½ Å in mass-weighted distance, and give 0.55 eV to phonons, so the emission peaks at 4.50 eV. Of that relaxation, 0.32 eV is the correction for the cell's size, mostly for the ions' polarisation beyond it. The motion and its forces are only those within the cell. By the forces that set off that motion, the phonons' mean energy is 74 meV, and so the Huang–Rhys factor is 7.5. That makes the band 0.47 eV wide at half its height in the cold, and 0.50 eV at 300 K. The two states' parabolas cross 9.2 eV up, which is the classical barrier to capture without light. Any error in HSE06's gap passes into these energies. This capture is at the level (+1/0), 5.05 eV above the valence-band top and 0.36 eV below the conduction-band bottom. That isn't among the levels above, since the state at a charge of 0 misses being stable by 0.07 eV where it comes nearest. In that state the electron traps itself. 38% of its orbital is on one Zr. The Zr's 6 bonds to O, of 2.07 to 2.20 Å, lengthen by between 0.01 and 0.06 Å.", "With the Fermi level at the valence-band top, the formation energy is 0.82 eV at a charge of 0. By these runs that charge is never stable.", "O₂ is taken as no richer than at 1000 K and 1 bar, and all else is at 0 K. With the Fermi level less than 4.23 eV above the valence-band top its energy is below zero, so it would form until it had pushed the Fermi level back.", "Only the nearest neighbours are listed, so longer bonds may be left out. HSE06 often makes so wide a gap too narrow, by a few tenths of an eV or, in the widest, by over 2 eV, so levels may lie further from one edge or both than is given, and one just inside the true gap may be missed. The edges' error also passes into the formation energies of charged states, and of those with a shallow or localised carrier."]}, "run_times": {"this_property": ["Our DFT code, r²SCAN single point (40 atoms, 3×3×3 k-mesh): 6 s on 16 vCPUs (AMD EPYC).", "Our DFT code, HSE06 single point with band energies (40 atoms, 3×3×3 k-mesh, bands at 4 k-points): 2.9 min on 16 vCPUs (AMD EPYC).", "Our DFT code, r²SCAN single point with band energies (40 atoms, 32 k-points, bands at 4 k-points): 40 s on 4 vCPUs (Intel Xeon Platinum 8259CL).", "Our DFT code, r²SCAN DFPT Γ-point phonons, permittivity and Born charges with their ground state (40 atoms, 3×3×3 k-mesh, further k-points of its own for the field's response): 1.7 min on 16 vCPUs (AMD EPYC).", "pydefect, finite-size charge corrections, 23 runs: 2 to 6 s each on 4 vCPUs (AMD EPYC), summing to 72 s.", "Its runs, timed or not, include those on the perfect crystal, and any on an element, but not those behind its hull of competing phases."]}}